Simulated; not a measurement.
{"formula": "NbRu3", "space_group": "Pm-3m", "property": "core-level shift in X-ray photoemission", "of": {"line": "Ru 3d", "reference": "ruthenium, in space group 194"}, "method": {"name": "r²SCAN without spin–orbit coupling, with a core electron lifted to the Fermi level on one atom in a supercell of 32 atoms, and the valence electrons relaxed (ΔSCF). Our own script subtracts the reference crystal's result", "program": "VASP 6.6.1", "known_error": "In our tests on 43 lines of metals it missed the measured shifts by 0.3 eV on average, and Pd's and Pt's in intermetallics were about 0.6 too high."}, "notes": ["A positive shift is a higher binding energy than the reference's. The initial-state part is from the level's depth in the ground state, and the screening part is positive where the hole is screened less well than in the reference. Satellites, vibrations and surfaces are left out.", "The level's depth is from the crystal's own cell, and the screening part from two runs of the supercell with the same settings, with the hole and without. There the hole's atom is a species of its own, and the others may have softer PAW files.", "The reference was calculated at its measured structure.", "The remaining notes are on the crystal's structure and ground state.", "A real form can lie above another if it is made at high pressure or temperature. DFT can also misrank two forms, as r²SCAN puts rutile above anatase, and hcp Co above bcc."], "caution": "The crystal's structure or ground state is in some doubt; see the notes after the results.", "structure": {"cell": {"a": 3.872}, "sites": [["Nb", "1a", 0, 0, 0], ["Ru", "3c", 0, 0.5, 0.5]], "relaxed_in": "r²SCAN", "starting_structure": "a calculated one from the Materials Project"}, "values": {"binding_energy_from_the_fermi_level_eV": 279.36, "binding_energy_shift_eV": -0.64, "initial_state_part_eV": -0.63, "screening_part_eV": 0.0, "counted_from": "the Fermi level", "reference_counted_from": "the Fermi level"}, "ground_state": {"method": "r²SCAN", "program": "our DFT code", "energy_above_hull_meV_per_atom": 46, "magnetic_order": "none"}, "notes_on_the_results": {"notes": ["The remaining notes are on the crystal's structure and ground state.", "Another structure of this formula, one from our own calculations in space group C2/m, lies 40 meV per atom below the crystal."]}, "run_times": {"this_property": ["VASP, r²SCAN ground state with its core levels, 2 runs: 35 s (2 atoms, 9,216 k-points) and 36 s (4 atoms, 3,456 k-points) on 16 vCPUs (AMD EPYC).", "VASP, r²SCAN ΔSCF core-level binding energy from a ground state and a core-hole run, 2 runs: 6.2 min (32 atoms, 54 k-points) and 7.2 min (36 atoms, 4×4×4 k-mesh) on 16 vCPUs (AMD EPYC).", "Together these used 3.9 vCPU-hours.", "Its runs, timed or not, include those on its reference."]}}